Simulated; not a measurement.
{"formula": "NdCuS2", "space_group": "P2_1/c", "property": "point defect", "of": {"defect": "Cu on Nd's site"}, "method": {"name": "r²SCAN supercell at one k-point, searched from several starting structures in PBEsol, corrected for its size, and set against HSE06's band edges", "program": "VASP 6.6.1, with our DFT code for the band edges and the permittivity, and pydefect 0.10.1 for the correction"}, "notes": ["Charges from 0 to −4 were calculated, in a supercell of 48 atoms whose images lie 9.7 Å apart. There, at one mean-value k-point, away from Γ, VASP relaxed 24 defect structures with PBEsol, and then, with r²SCAN, the best at each charge that the defect held. A relaxation stops, often at its first step in the second functional, once it is predicted to gain under 4 meV more in the first or 8 meV in the second, and that gain is counted. One that runs out of steps may have up to 50 meV left. The size correction (after Kumagai and Oba) uses a static permittivity of 16.0 to 19.3 by axis.", "Aligned by the mean electrostatic potential, HSE06's valence-band top lies 0.58 eV below r²SCAN's, and its conduction-band bottom 0.10 eV above r²SCAN's, whose gap is 1.39 eV with the supercell's settings. The 4f electrons of Nd are held in the core, so any band edge, level or trapping that they would bring is left out. Unless it is said below, a deep level stays put while those edges move, so its depth changes by that edge's shift.", "The remaining notes are on the crystal's structure and ground state.", "Nd is calculated as trivalent, with its 4f electrons held in the core, so their moment and levels are left out. Its PAW file is pslibrary's, regenerated with an added f projector that was set by agreement with VASP.", "r²SCAN puts Cu's and Ag's filled d levels too high, so such a compound's gap is typically 0.6 to 1.1 eV too narrow, and can close."], "caution": "Some of these results are doubtful; see the notes after them.", "values": {"host_band_gap_eV": 2.07, "stable_charges": null, "transition_levels": [{"charges": "0/-1", "above_valence_band_eV": null, "below_conduction_band_eV": null}, {"charges": "-1/-2", "above_valence_band_eV": 1.1, "below_conduction_band_eV": 0.96}], "formation_energy_with_fermi_level_at_valence_band_top_eV": {"0": null, "-1": 2.13, "-2": 3.23}, "formation_energy_with_fermi_level_in_mid_gap_eV": 1.1, "growth_for_these_energies": {"favours_the_defect": "most", "chemical_potentials_from_elements_at_0_K_eV": {"Cu": -0.2, "Nd": -5.5}, "in_equilibrium_with": ["solid CuS from the Materials Project"]}, "opposite_growth": {"chemical_potentials_from_elements_at_0_K_eV": {"Cu": 0.0, "Nd": -4.56}, "in_equilibrium_with": ["elemental Cu", "solid Nd₂S₃ from the Materials Project"], "adds_to_formation_energy_eV": 0.75}, "unpaired_electrons_outside_4f_shells": {"0": 0, "-1": 1, "-2": 0}}, "structure": {"cell": {"a": 6.522, "b": 7.19, "c": 6.863, "beta": 97.74}, "sites": [["Nd", "4e", 0.191, 0.0514, 0.3013], ["Cu", "4e", 0.4232, 0.6594, 0.4465], ["S", "4e", 0.0861, 0.7256, 0.4983], ["S", "4e", 0.4128, 0.1154, 0.7239]], "relaxed_in": "r²SCAN", "starting_structure": "a measured one from the Crystallography Open Database"}, "ground_state": {"method": "r²SCAN", "program": "our DFT code", "energy_above_hull_meV_per_atom": 0, "magnetic_order_without_4f_moments": "none"}, "notes_on_the_results": {"notes": ["At a charge of −2, it has 4 S at 2.26 to 2.93 Å and 1 Cu at 2.73 Å, where Nd had 7 S at 2.83 to 3.10 Å and 3 Cu at 3.29 to 3.39 Å (of which 3 Cu are now 4.00 to 4.71 Å away and 4 S are now 3.17 to 4.89 Å away), and lies 2.1 Å off the site. At a charge of −1, with one unpaired electron and 37% of the atoms' spin on one Cu, it has 5 S at 2.30 to 2.81 Å and 1 Cu at 3.42 Å, where Nd had 7 S at 2.83 to 3.10 Å and 3 Cu at 3.29 to 3.39 Å (of which 2 Cu are now 3.81 to 4.27 Å away and 3 S are now 3.94 to 4.10 Å away), and lies 1.4 Å off the site, and one Cu atom has moved 0.9 Å towards the defect's site. At a charge of 0, it has 4 S at 2.28 to 2.53 Å and 1 Cu at 3.42 Å, where Nd had 7 S at 2.83 to 3.10 Å and 3 Cu at 3.29 to 3.39 Å (of which 2 Cu are now 3.74 to 4.18 Å away and 3 S are now 3.87 to 4.10 Å away), and lies 1.3 Å off the site, and one Cu atom has moved 1.0 Å towards the defect's site.", "The following capture's numbers are only for information, and aren't settled, since its level may in truth be shallow. At a charge of −2 the defect can capture a hole from the valence-band top, which frees 1.10 eV. The atoms then move, by 8.3 amu^½ Å in mass-weighted distance, and give 0.47 eV to phonons, so the emission peaks at 0.63 eV. Of that relaxation, 0.10 eV is the correction for the cell's size, mostly for the ions' polarisation beyond it. The motion and its forces are only those within the cell. By the forces that set off that motion, the phonons' mean energy is 7 meV, and so the Huang–Rhys factor is 67. That makes the band 0.14 eV wide at half its height in the cold, and 0.37 eV at 300 K. The two states' parabolas cross 0.21 eV up, which is the classical barrier to capture without light. Any error in HSE06's gap passes into these energies.", "Where Cu has a partly filled d or f shell, its levels are less sure, since r²SCAN misplaces such a shell. No run was made at a positive charge, since the search stops where PBEsol shows no level of the defect's own for more holes, so such a state isn't ruled out.", "This method gives each carrier all of its band edge's move from r²SCAN to HSE06, or none of it, though a carrier may really take a part. Carriers that several atoms near the defect share are given none, which may leave the calculated state too low at a charge of 0 and −1. Carriers in a wide orbital are given all of it, which raises the calculated state by 0.2 eV at a charge of −4, and may be too much. So the energy at a charge of 0 turns on that, and isn't settled. That leaves the list of stable charges and the level (0/−1) unsettled.", "These numbers aren't settled, and are only for information. The charges that came out stable are 0, −1 and −2. With the Fermi level at the valence-band top, the formation energy came out at 1.56 eV at a charge of 0. Counted from the valence-band top, the runs put the level (0/−1) at 0.57 eV.", "With the Fermi level at the valence-band top, the formation energy is 8.51 eV at a charge of −4. By these runs that charge is never stable, and in a larger cell the defect may not keep it.", "With the Fermi level less than 0.45 eV below the conduction-band bottom its energy is below zero, so it would form until it had pushed the Fermi level back.", "The depth of the level (−1/−2) is nearly all the valence-band top's move to HSE06's and the size correction, so it may in truth be shallow. Each charge's spin was chosen at a k-point that splits degenerate levels, and in PBEsol unless another came close there, so a higher one may be the true one. At a charge of −2 it has moved so far that it is really an interstitial beside a vacancy. Only the nearest neighbours are listed, so longer bonds may be left out.", "The remaining notes are on the crystal's structure and ground state.", "Learned potentials relaxed some other structures of this formula and put them higher, and DFT didn't calculate them, so one may still be lower."], "on_the_method": {"known_error": "This sort of defect wasn't checked systematically, but donors' levels deeper than 0.1 eV were 0.4 eV from measured ones on average, and anion vacancies' 0.6 eV; formation energies were 0.5 eV off for Schottky and Frenkel pairs, nearly all in halides, and a like calculation of neutral oxygen vacancies was 0.8 eV off."}}, "run_times": {"this_property": ["Our DFT code, r²SCAN single point (16 atoms, 36 k-points): 8 s on 4 vCPUs (AMD EPYC 9R45).", "Our DFT code, HSE06 single point with band energies (16 atoms, 54 k-points, bands at 1 k-point): 3.1 min on 16 vCPUs (AMD EPYC).", "Our DFT code, r²SCAN single point with band energies (16 atoms, 60 k-points, bands at 4 k-points): 22 s on 4 vCPUs (AMD EPYC).", "Our DFT code, r²SCAN DFPT Γ-point phonons, permittivity and Born charges with their ground state (16 atoms, 90 k-points, 384-point k-mesh for the field's response in a reduced basis): 13 min on 16 vCPUs (AMD EPYC).", "pydefect, finite-size charge corrections, 32 runs: 2 to 5 s each on 4 vCPUs (AMD EPYC), summing to 1.7 min.", "Its runs, timed or not, include those on the perfect crystal, and any on an element, but not those behind its hull of competing phases."]}}